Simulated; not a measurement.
{"formula": "LaIrSi", "space_group": "P4/nmm", "property": "Bader charges", "method": {"name": "r²SCAN, with Bader's analysis of the density", "program": "our DFT code", "known_error": "In our tests on over 100 crystals, our DFT code's and VASP's mean charges of an element differed by 0.01 e in the median, and by about 0.3 e at most, in perchlorates, where our DFT code's match a calculation with all the electrons."}, "notes": ["A Bader charge is not an oxidation state: in a salt it's usually smaller, and in an alloy it also counts how the atoms share the space.", "Our own script averages the atoms' charges, and gives any maximum of the density on a bond between two like atoms of a non-metal or metalloid to those atoms.", "The values leave out spin–orbit coupling.", "The remaining notes are on the crystal's structure and ground state.", "In an intermetallic compound, boride, carbide or silicide of a transition metal, the gap in r²SCAN can be too wide as well as too narrow."], "caution": "The crystal's structure or ground state is in some doubt; see the notes after the results.", "values": {"mean_charges_e": {"La": 1.27, "Ir": -1.45, "Si": 0.18}, "mean_basin_volumes_Å3": {"La": 26.8, "Ir": 20.6, "Si": 18.9}}, "structure": {"origin_choice": 2, "cell": {"a": 4.091, "c": 7.919}, "sites": [["La", "2c", 0.25, 0.25, 0.3108], ["Ir", "2a", 0.75, 0.25, 0], ["Si", "2c", 0.25, 0.25, 0.8335]], "relaxed_in": "r²SCAN", "starting_structure": "a calculated one from the Alexandria database"}, "ground_state": {"method": "r²SCAN", "program": "our DFT code", "energy_above_hull_meV_per_atom": 81, "magnetic_order": "none"}, "notes_on_the_results": {"notes": ["The remaining notes are on the crystal's structure and ground state.", "The crystal lies 81 meV per atom above another structure of this formula, a measured one (COD 2107015) in space group P2_13."]}, "run_times": {"this_property": ["Our DFT code, r²SCAN single point with Bader charges (6 atoms, 294 k-points): 36 s on 4 vCPUs (Intel Xeon)."]}}